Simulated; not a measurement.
{"formula": "InAs", "crystal": "InAs", "space_group": "F-43m", "property": "how much a point defect lowers the lattice thermal conductivity", "of": {"defect": "Sb on In's site", "site": "4a (0, 0, 0)", "charge": 2, "unpaired_electrons": 0, "guest's_distance_from_that_site_in_r²SCAN_Å": 0.0, "masses_amu": {"Sb": 121.8, "In": 114.8}, "1e20_per_cm3_as_percent_of_the_atoms": 0.29}, "series": ["Defects on In's site in InAs, at a charge of +2, as scatterers of heat", "Sb on In's site in InAs, at each charge, as a scatterer of heat", "Sb on In's site in different crystals, at a charge of +2, as a scatterer of heat"], "method": {"programs": "VASP 6.6.1 for the forces, phono3py 4.13 for three-phonon scattering and the Boltzmann equation, FourPhonon 1.3 for four-phonon scattering, and our own scripts for the sum over the three lowest branches, isotope scattering (by Tamura's formula), relaxations, force constants and T-matrix", "steps": ["The defect's spin and starting structure were taken from a separate search of ours in VASP, among several structures.", "It was relaxed in r²SCAN in supercells of 64 and 216 sites, and from r²SCAN's structure in HSE06 and in PBEsol in 64, each at that method's own lattice constants, in a uniform background charge. Since one k-point can distort a defect in the small supercell, r²SCAN relaxed it there with 4 symmetric ones, and the force that one alone then leaves was taken out of the other two methods' relaxations. Its distances and stretching constants are given for the large supercell in r²SCAN, and for the small one in the other two.", "In each of those, force constants were calculated for the guest and its first neighbours, and for any far-moved or spin-bearing atoms and their neighbours, by moves of ±0.02 Å, with symmetry used for equivalent atoms. In r²SCAN's small supercell that was done for the nearest 17 atoms, out to about the second neighbours, and every method takes the outer ones' part from there. HSE06 and PBEsol take the change from the small supercell to the large one from r²SCAN. Further out, to about 12 Å, the change in the force constants comes from the defect's strain and the pure crystal's third-order constants.", "Each phonon's rate of scattering is the T-matrix's, which holds to all orders for one defect in an endless crystal (after Mingo and others, 2010). It's averaged over the defect's orientations, multiplied by the concentration, and added to the phonon's other rates. A rate that is given for a frequency is a weighted mean over the phonons within about 12% of it, each scaled to it as the fourth power (or within about 20% and as the square, for the pure crystal's). So near a sharp resonance it can be far from the rate at that very frequency. Mass and bonds interfere, so their separate parts don't add up to the whole. A resonance here is a frequency at which one scattering channel's phase shift rises through an odd multiple of π/2, where that channel scatters as strongly as it can. It may be sharp or very broad, and is counted only if the shift goes on by at least 0.1π before it falls back. The shifts are found with the crystal's spectrum smoothed over about 0.2% of its highest frequency, so a resonance that needs a sharper feature of that spectrum, such as a flat band's edge, isn't counted. In 200 tests on coarser grids of frequencies and wavevectors, 96% gave the same result within 3%. In the others the lowest resonance moved by up to 60%, or was found on only one grid.", "The pure crystal was relaxed in each method, at 0 K and with no thermal expansion. HSE06's was relaxed in r²SCAN with the hybrid's change in the forces and stress added, as found in a supercell of 64 atoms.", "Its harmonic force constants come from moving each atom by ±0.02 Å, in r²SCAN in a supercell of 216 atoms. HSE06's and PBEsol's are those, plus the method's own difference from r²SCAN in 64 atoms. Each supercell has one k-point, away from Γ, and a cutoff of 420 eV. The host's In has its d shell in the PAW core. The dipoles' long-range part has VASP's Born charges in PBEsol, and the electronic permittivity in HSE06 from our DFT code. It's multiplied by 1.01 in HSE06 and 0.86 in PBEsol, as fitted to their distant force constants.", "Its third- and fourth-order constants were fitted to the forces in small, randomly shaken supercells, in r²SCAN and in PBEsol. HSE06 has no fit of its own. It takes r²SCAN's, with the third order multiplied by 1.03, the ratio of the two methods' cubic forces in one shaken supercell.", "The conductivity is the lattice's alone, with three-phonon, four-phonon and natural isotope scattering, and is a mean over directions unless one is named. Relaxation times were summed over a mesh of 29,791 wavevectors, except in the three lowest branches, which our own script summed over 6,000 distinct ones that crowd towards Γ. There the three- and four-phonon rates are interpolated, with the three-phonon ones near Γ calculated on meshes two and four times as fine. For longer waves than were calculated, both are taken to fall as the square of the frequency. What the full solution of the Boltzmann equation adds to the relaxation times' result was taken from a mesh of 9,261 wavevectors, and the tunnelling between branches was added."], "known_error": "This method missed our pass mark against measurements at 300 K. For 11 impurities that give few free carriers, r²SCAN's added thermal resistivity is typically off by a factor of 1.6, either way, where the mark was 1.5. The worst three are off by 2.5 to 3, and the conductivity itself typically by 22%. Of 21 pairs of their samples that differ clearly, 15 are in the right order. A twelfth impurity gave no result. It's much worse for dopants that give free carriers. For five in Si, 3C-SiC and GaN, the measured added resistivity is typically four times r²SCAN's, and can be far more, probably because the carriers' own scattering is left out. So these values aren't those of a crystal with that many free carriers. The change in the force constants is cut off beyond the nearest atoms, in every method alike. Against r²SCAN's own forces for a frozen sound wave, on ten dopants, that put the bonds' part of the scattering off by about 10% in the middle of the acoustic band, and by a typical factor of 1.5 (2.7 at worst) at the lowest frequencies tested, either way. Against published calculations of 12 defects, r²SCAN's added resistivity is within 40% for nine. For three shallow dopants it's about two to four times smaller than theirs, which we haven't explained."}, "results": {"r²SCAN": {"mean_conductivity_at_300_K_without_free_carriers_W_per_m_K": {"pure": 25.3, "1e17 per cm³": 25.3, "1e18 per cm³": 25.2, "1e19 per cm³": 24.5, "1e20 per cm³": 20.5, "1e21 per cm³": 12.8}, "defects_per_cm3_that_lower_it_by": {"a tenth": 4e+19, "half": "over 1e21"}, "with_1e20_defects_per_cm3": {"fall_at_300_K_percent": 19, "added_thermal_resistivity_at_300_K_m_K_per_kW": 9.2, "conductivity_at_300_K_with_part_of_the_scattering_W_per_m_K": {"the change of mass alone": 25.2, "the change of the bonds alone": 20.5}, "other_conductivities_W_per_m_K": {"at 200 K": {"pure": 42.9, "with_defects": 31.6}, "at 400 K": {"pure": 17.5, "with_defects": 15.0}, "at 600 K": {"pure": 10.3, "with_defects": 9.41}, "with boundaries that limit free paths to 20 nm, at 300 K": {"pure": 3.37, "with_defects": 2.87}, "with boundaries that limit free paths to 100 nm, at 300 K": {"pure": 7.73, "with_defects": 6.17}, "with boundaries that limit free paths to 1000 nm, at 300 K": {"pure": 16.4, "with_defects": 12.8}}, "below_which_half_of_the_heat_is_carried_by_relaxation_times_at_300_K": {"frequency_THz": {"pure": 1.1}, "free_path_nm": {"pure": 420}}, "mean_scattering_rates_of_phonons_at_300_K_per_ns": {"0.5 THz": {"by_the_defects": 0.013, "by_their_mass_alone": 0.00024, "by_their_bonds_alone": 0.013, "in_the_pure_crystal": 2.8}, "1 THz": {"by_the_defects": 0.46, "by_their_mass_alone": 0.0076, "by_their_bonds_alone": 0.47, "in_the_pure_crystal": 5.0}, "1.5 THz": {"by_the_defects": 34, "by_their_mass_alone": 0.18, "by_their_bonds_alone": 34, "in_the_pure_crystal": 29}, "2 THz": {"by_the_defects": 31, "by_their_mass_alone": 0.17, "by_their_bonds_alone": 34, "in_the_pure_crystal": 100}}}, "lowest_resonance": {"frequency_THz": 2.3}, "the_guest's_neighbours": [{"to": "4 As", "distance_Å": 2.65, "stretching_constant_eV_per_Å2": 5.0}], "In's_neighbours_in_the_pure_crystal": [{"to": "4 As", "distance_Å": 2.65, "stretching_constant_eV_per_Å2": 5.2}], "principal_stiffnesses_against_moving_that_atom_alone_eV_per_Å2": {"Sb": [9.9, 9.9, 9.9], "In in the pure crystal": [8.2, 8.2, 8.2]}}, "HSE06": {"mean_conductivity_at_300_K_without_free_carriers_W_per_m_K": {"pure": 28.4, "1e17 per cm³": 28.4, "1e18 per cm³": 28.3, "1e19 per cm³": 27.6, "1e20 per cm³": 23.2, "1e21 per cm³": 14.2}, "defects_per_cm3_that_lower_it_by": {"a tenth": 4.2e+19, "half": "over 1e21"}, "with_1e20_defects_per_cm3": {"fall_at_300_K_percent": 18, "added_thermal_resistivity_at_300_K_m_K_per_kW": 7.9, "conductivity_at_300_K_with_part_of_the_scattering_W_per_m_K": {"the change of mass alone": 28.3, "the change of the bonds alone": 23.1}, "other_conductivities_W_per_m_K": {"at 200 K": {"pure": 47.7, "with_defects": 35.6}, "at 400 K": {"pure": 19.9, "with_defects": 17.1}, "at 600 K": {"pure": 11.9, "with_defects": 10.8}, "with boundaries that limit free paths to 20 nm, at 300 K": {"pure": 3.5, "with_defects": 2.98}, "with boundaries that limit free paths to 100 nm, at 300 K": {"pure": 8.21, "with_defects": 6.59}, "with boundaries that limit free paths to 1000 nm, at 300 K": {"pure": 18.0, "with_defects": 14.2}}, "below_which_half_of_the_heat_is_carried_by_relaxation_times_at_300_K": {"frequency_THz": {"pure": 1.1}, "free_path_nm": {"pure": 470}}, "mean_scattering_rates_of_phonons_at_300_K_per_ns": {"0.5 THz": {"by_the_defects": 0.012, "by_their_mass_alone": 0.00021, "by_their_bonds_alone": 0.012, "in_the_pure_crystal": 2.5}, "1 THz": {"by_the_defects": 0.31, "by_their_mass_alone": 0.006, "by_their_bonds_alone": 0.33, "in_the_pure_crystal": 4.1}, "1.5 THz": {"by_the_defects": 20, "by_their_mass_alone": 0.12, "by_their_bonds_alone": 20, "in_the_pure_crystal": 23}, "2 THz": {"by_the_defects": 37, "by_their_mass_alone": 0.2, "by_their_bonds_alone": 40, "in_the_pure_crystal": 88}}}, "lowest_resonance": {"frequency_THz": 2.4}, "the_guest's_neighbours": [{"to": "4 As", "distance_Å": 2.63, "stretching_constant_eV_per_Å2": 5.5}], "In's_neighbours_in_the_pure_crystal": [{"to": "4 As", "distance_Å": 2.65, "stretching_constant_eV_per_Å2": 5.3}], "principal_stiffnesses_against_moving_that_atom_alone_eV_per_Å2": {"Sb": [10.7, 10.7, 10.7], "In in the pure crystal": [8.4, 8.4, 8.4]}}, "PBEsol": {"mean_conductivity_at_300_K_without_free_carriers_W_per_m_K": {"pure": 21.6, "1e17 per cm³": 21.6, "1e18 per cm³": 21.5, "1e19 per cm³": 20.8, "1e20 per cm³": 17.2, "1e21 per cm³": 11.0}, "defects_per_cm3_that_lower_it_by": {"a tenth": 3.5e+19, "half": "over 1e21"}, "with_1e20_defects_per_cm3": {"fall_at_300_K_percent": 20, "added_thermal_resistivity_at_300_K_m_K_per_kW": 12, "conductivity_at_300_K_with_part_of_the_scattering_W_per_m_K": {"the change of mass alone": 21.5, "the change of the bonds alone": 17.2}, "other_conductivities_W_per_m_K": {"at 200 K": {"pure": 37.1, "with_defects": 26.7}, "at 400 K": {"pure": 14.6, "with_defects": 12.4}, "at 600 K": {"pure": 8.51, "with_defects": 7.72}, "with boundaries that limit free paths to 20 nm, at 300 K": {"pure": 3.21, "with_defects": 2.68}, "with boundaries that limit free paths to 100 nm, at 300 K": {"pure": 7.06, "with_defects": 5.48}, "with boundaries that limit free paths to 1000 nm, at 300 K": {"pure": 14.2, "with_defects": 10.8}}, "below_which_half_of_the_heat_is_carried_by_relaxation_times_at_300_K": {"frequency_THz": {"pure": 1.0}, "free_path_nm": {"pure": 360}}, "mean_scattering_rates_of_phonons_at_300_K_per_ns": {"0.5 THz": {"by_the_defects": 0.014, "by_their_mass_alone": 0.0003, "by_their_bonds_alone": 0.014, "in_the_pure_crystal": 3.2}, "1 THz": {"by_the_defects": 1.2, "by_their_mass_alone": 0.011, "by_their_bonds_alone": 1.2, "in_the_pure_crystal": 7.5}, "1.5 THz": {"by_the_defects": 50, "by_their_mass_alone": 0.24, "by_their_bonds_alone": 50, "in_the_pure_crystal": 40}, "2 THz": {"by_the_defects": 38, "by_their_mass_alone": 0.18, "by_their_bonds_alone": 40, "in_the_pure_crystal": 110}}}, "lowest_resonance": {"frequency_THz": 2.2}, "the_guest's_neighbours": [{"to": "4 As", "distance_Å": 2.65, "stretching_constant_eV_per_Å2": 4.9}], "In's_neighbours_in_the_pure_crystal": [{"to": "4 As", "distance_Å": 2.65, "stretching_constant_eV_per_Å2": 5.2}], "principal_stiffnesses_against_moving_that_atom_alone_eV_per_Å2": {"Sb": [9.4, 9.4, 9.4], "In in the pure crystal": [7.9, 7.9, 7.9]}}}, "agreement": "At 300 K, 1e20 of these defects per cm³ lower the mean conductivity by 19% in r²SCAN, 18% in HSE06 and 20% in PBEsol. So the methods roughly agree on the added resistivity, whose largest value is 1.48 times the smallest. Beside that of the In that it replaces, the guest's mean stiffness is 21% higher in r²SCAN, 28% higher in HSE06 and 20% higher in PBEsol. In every method the change of the bonds alone scatters more than that of mass. The lowest resonance is at 2.3 THz in r²SCAN, 2.4 THz in HSE06 and 2.2 THz in PBEsol.", "structure": {"host": {"cell_in_Å": {"r²SCAN": {"a": 6.131}, "HSE06": {"a": 6.109}, "PBEsol": {"a": 6.123}}, "sites_in_r²SCAN": [["In", "4a", 0.0, 0.0, 0.0], ["As", "4c", 0.25, 0.25, 0.25]], "starting_structure": "a measured one from the Crystallography Open Database"}, "the_guest's_place_in_r²SCAN_as_fractions_of_the_cell": [0.0, 0.0, 0.0], "nearby_atoms_in_r²SCAN_in_Å_from_the_guest_with_x_along_a_and_y_in_the_plane_of_a_and_b": [["Sb", 0.0, 0.0, 0.0], ["As", 1.53, 1.53, 1.52], ["As", -1.53, -1.53, 1.53], ["As", -1.52, 1.53, -1.53], ["As", 1.53, -1.52, -1.53], ["In", -3.09, -0.06, -3.09], ["In", 3.09, -0.06, 3.09], ["In", 3.09, -3.09, 0.06], ["In", -0.06, -3.09, -3.09], ["In", -3.09, 3.09, 0.06], ["In", -0.06, 3.09, 3.09], ["In", 3.1, 3.1, -0.07], ["In", -3.09, -3.09, -0.06], ["In", 0.07, 3.1, -3.1], ["In", 0.06, -3.09, 3.09], ["In", 3.1, 0.07, -3.1], ["In", -3.09, 0.06, 3.09]]}, "notes": {"on all the methods": ["These values are for this defect alone, spread at random, with no clusters or precipitates. The higher concentrations may be far more than the crystal can dissolve.", "A charged defect comes with free carriers or with other defects that balance its charge, and their own scattering is left out, as is any heat that carriers conduct. For a shallow dopant, the free carriers can scatter more than the dopant does.", "The charge's pull on the ions is included only within the supercell. In 16 tests in r²SCAN, carrying it on to 11 Å by Coulomb's law typically raised the added resistivity by about 10% (from −4 to +21%), so it's probably a little low here, unless other charges screen that pull. The rates at the lowest frequencies typically rose by half, and at most nearly threefold, while some others fell. In 56 more tests it moved the lowest resonance by over 10% in about a tenth, and at most by a factor of two.", "Spin–orbit coupling is left out.", "In r²SCAN, the added resistivity at 1e20 per cm³ changes by 1.6% without the finest mesh of wavevectors, by relaxation times, and by 13% if the second neighbours' own force constants come from the strain alone.", "The pure crystal's band gap closes, or nearly so, at Γ in r²SCAN and PBEsol. The supercells' k-points avoid Γ, and have a gap.", "The pure crystal's own force constants and scattering rates were calculated once beforehand, in 125 core-hours, which the runs below leave out.", "VASP prints its BRMIX warning once in a charged cell's first, rough run, since that starts from neutral atoms' density. That one is harmless."]}, "run_times": ["r²SCAN relaxation in VASP, 8 runs (64 to 216 atoms): 347 to 1,770 s each on 32 vCPUs (AMD EPYC, Intel Xeon).", "r²SCAN relaxation in VASP (64 atoms): 84 s on 16 vCPUs (Intel Xeon).", "r²SCAN force constants in VASP (64 atoms): 910 s on 16 vCPUs (AMD EPYC).", "the change in the force constants, and the supercell's stability, 4 runs: 1 to 2 s each on 4 vCPUs (AMD EPYC).", "r²SCAN force constants in VASP, 2 runs (216 atoms): 1,112 to 2,060 s each on 32 vCPUs (AMD EPYC, Intel Xeon).", "the T-matrix, and the Boltzmann equation in phono3py, 3 runs: 279 to 304 s each on 16 vCPUs (Intel Xeon).", "the scattering's phase shifts, for any resonances, 3 runs: 79 to 95 s each on 16 vCPUs (AMD EPYC, Intel Xeon).", "HSE06 relaxation in VASP (64 atoms): 586 s on 16 vCPUs (Intel Xeon).", "HSE06 force constants in VASP (64 atoms): 1,151 s on 16 vCPUs (AMD EPYC).", "PBEsol relaxation in VASP, 2 runs (64 atoms): 266 to 291 s each on 16 vCPUs (AMD EPYC).", "PBEsol force constants in VASP (64 atoms): 171 s on 16 vCPUs (Intel Xeon)."]}